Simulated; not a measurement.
{"formula": "TlNbB2O6", "space_group": "Pna2_1", "property": "lattice thermal conductivity", "of": {"temperature_K": 300}, "method": {"name": "the phonons' Boltzmann equation with three-phonon, four-phonon and isotope scattering, and wave-like tunnelling between branches, on forces from r²SCAN", "program": "The DFT code, phono3py 4.13 and FourPhonon 1.3, with our own scripts for the force constants", "known_error": "In our tests near 300 K, some in PBEsol, crystals that were too anharmonic for this method or had imaginary modes came out at 0.3 to 4 times the measured value."}, "notes": ["An element's sites are numbered in the order in which the structure lists them.", "Wavevectors q are in the reciprocal axes of the conventional cell.", "The vibrations are calculated without spin–orbit coupling, which can shift them with such heavy atoms.", "The remaining notes are on the crystal's structure and ground state.", "In a wide-gap oxide of Ti, V, Nb, Ta, Mo or W, the gap in r²SCAN is typically 0 to 15% below the measured edge of absorption, by our tests.", "With spin–orbit coupling a gap in r²SCAN is usually too narrow, so it needn't be nearer the real one than the gap without."], "caution": "Some of these results are doubtful; see the notes after them.", "values": {"conductivity_W_per_m_K": null}, "structure": {"cell": {"a": 7.796, "b": 7.427, "c": 9.462}, "sites": [["Tl", "4a", -0.0071, 0.236, 0], ["Nb", "4a", 0.1622, 0.2613, 0.3869], ["B", "4a", 0.2128, 0.9212, 0.1742], ["B", "4a", 0.2361, 0.0925, 0.6769], ["O", "4a", 0.0633, 0.692, 0.8874], ["O", "4a", 0.1479, 0.0607, 0.2508], ["O", "4a", 0.1551, 0.0896, 0.5504], ["O", "4a", 0.2149, 0.7534, 0.2411], ["O", "4a", 0.2278, 0.4374, 0.2447], ["O", "4a", 0.2321, 0.4423, 0.5394]], "relaxed_in": "r²SCAN", "starting_structure": "a measured one from the Crystallography Open Database"}, "ground_state": {"method": "r²SCAN", "program": "dft", "energy_above_hull_meV_per_atom": 0, "magnetic_order": "none"}, "notes_on_the_results": {"notes": ["The conductivity isn't settled, since the calculation gives its phonons a mean width of 8.1% of their frequencies, which is too wide for the method, whose limit is 8%. That width may be the method's error, since the crystal has stiff bonds, with phonons up to 1490 cm⁻¹, and where such bonds swing, as in a molecular ion, this method can overstate four-phonon scattering. Without four-phonon scattering, whose calculated rates are unsure once they are so high, the mean width would be 4.2%. The fitted force constants give no imaginary phonon.", "The solution itself came to 1.03 W/(m K), as a mean over directions. That and the figures below may be far off, and count as no values. In our tests, crystals that were too anharmonic mostly came out at 0.4 to 0.9 times their measured conductivities, but CuI at 4 times. The force constants were fitted to the forces in 70 randomly displaced supercells, with Born charges found by perturbation theory with r²SCAN.", "By direction, the solution came to 1.15 W/(m K) along a, 1.16 along b and 0.77 along c.", "The heat capacity is 1.97 MJ/(m³ K). In displacements as large as classical thermal motion's, the cubic forces are 13% of the harmonic ones. The strongest bonds set that figure, which says little of a loosely held atom. Over all the modes, most of which carry little heat, the phonons' widths are on average 8.1% of their frequencies, and would be 4.2% without four-phonon scattering. Four-phonon collisions make 25% of the scattering of those that carry the heat.", "Half of the heat is carried by phonons below 212 cm⁻¹, and nine tenths below 803, in a spectrum that reaches 1490 and whose widest gap runs from 1076 to 1199. Half is carried by free paths of over 1.5 nm, in modes that hold 4.8% of the heat capacity. Half is carried by phonons that are faster than 2.0 km/s, and half by those that live longer than 0.52 ps. These medians follow whichever modes still carry the heat, so more scattering can raise them.", "By frequency, in steps of 100 cm⁻¹ from zero, the shares of the heat are 33, 16, 7, 9, 0, 3, 1, 18 and 11%, with 1% above 900. By branch, counted from the lowest at each wavevector, the first 6 carry 4, 4, 3, 1, 1 and 0%, and the other 114 together 87%.", "These are the 8 modes with the largest shares of the heat on this mesh of 125 wavevectors, each with its number of equivalent wavevectors, its frequency, speed and lifetime, and their joint share: branch 94 at q = (1/5, 1/5, 1/5), ×8, 764 cm⁻¹, 10 km/s, 0.46 ps, 1.9%; branch 3 at q = (0, 0, 1/5), ×2, 20 cm⁻¹, 2.1 km/s, 10 ps, 1.6%; branch 93 at q = (2/5, 1/5, 2/5), ×8, 803 cm⁻¹, 7.6 km/s, 0.64 ps, 1.4%; branch 94 at q = (2/5, 2/5, 2/5), ×8, 802 cm⁻¹, 7.5 km/s, 0.61 ps, 1.3%; branch 94 at q = (1/5, 1/5, 0), ×4, 775 cm⁻¹, 12 km/s, 0.47 ps, 1.2%; branch 94 at q = (1/5, 0, 1/5), ×4, 794 cm⁻¹, 12 km/s, 0.42 ps, 1.2%; branch 94 at q = (2/5, 1/5, 2/5), ×8, 816 cm⁻¹, 7.8 km/s, 0.52 ps, 1.1%; branch 93 at q = (2/5, 1/5, 1/5), ×8, 795 cm⁻¹, 7.3 km/s, 0.53 ps, 1.1%. The modes nearest Γ also stand for the longer waves that the mesh misses, so their shares, and those of the lowest frequencies, depend on the mesh. The four-phonon rates are sampled at random, so the lifetime and share of a mode that is scattered mostly that way can be far off.", "It would be 23% higher without four-phonon scattering, 2% higher with one isotope of each element, and 1% lower by relaxation times, which treat every collision as resisting the flow. Tunnelling between modes gives 51% of it, or 0.52 W/(m K), which is left out of the shares of the heat above. In grains of 100 nm, whose walls scatter every phonon, it is 1.01 W/(m K), or 98% as much. That includes 0.52 W/(m K) of tunnelling, which was calculated again with the walls' scattering added to the modes' widths. Of the heat in those grains, tunnelling aside, half is carried below 213 cm⁻¹ and nine tenths below 803, and the lowest three branches carry 10%. With tunnelling, the conductivity within such a grain is 1.13 W/(m K) along a, 1.15 along b and 0.76 along c. Tunnelling isn't calculated again for the mean values without four-phonon scattering and with one isotope of each element, but is held at 0.52 W/(m K).", "By the fitted force constants, the lowest optical mode at Γ is 20 cm⁻¹, with 48% of its kinetic energy on O (16% on O2 and 15% on O5) and 39% on Tl; and the lowest mode of the waves that double the cell, at q = (0, 0, 1/2), is 19 cm⁻¹, moving the atoms mostly along a, with 98% of its kinetic energy on Tl. Under 40 cm⁻¹ the fit can be off by tens of cm⁻¹, and can hide a weak instability. A mode can be low because its atoms are heavy, so these shares needn't show which atom is held most loosely.", "At 300 K its phonons are strongly damped. Heat then also shifts their frequencies, which is left out, and can change the value by a third or more. The widths and the four-phonon share may be too high, and the conductivity too low, since the crystal has stiff bonds, with phonons up to 1490 cm⁻¹, and where such bonds swing, as in a molecular ion, this method can overstate four-phonon scattering.", "In its harmonic spectrum, by frozen waves, a mode at Γ or on the zone's boundary is too soft, beside the calculation's noise, to be sure of its frequency or that it's real.", "The remaining notes are on the crystal's structure and ground state.", "The ground state's band edges weren't searched for again with spin–orbit coupling, so its gap with that may be too wide."]}, "run_times": {"this_property": ["Drawing of randomly displaced supercells: 6 s on 4 vCPUs (Intel Xeon).", "r²SCAN single point, 74 runs: from 6 s (120 atoms, 2 k-points) to 91 s (200 atoms, 4 k-points) on 16 vCPUs, summing to 33 min.", "r²SCAN DFPT permittivity and Born charges with their ground state (40 atoms, 3×3×3 k-mesh, further k-points of its own for the field's response): 6 s on one H100 GPU.", "phono3py and FourPhonon, phonon Boltzmann transport with three-phonon scattering and randomly sampled four-phonon processes, after a fit of force constants to given forces (40 atoms, 125 three-phonon q-points): 17 min on 16 vCPUs (AMD EPYC).", "Together these used 13 vCPU-hours and 6 s of an H100."]}}